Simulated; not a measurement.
{"series": "Selective deposition: each precursor, with no inhibitor, on two surfaces. The first is bare β-Mo₂N(001), and the second is amorphous SiO₂ with 4.1 OH per nm²", "what_changes": "the precursor", "about": "These values are gathered from the members' own records, and the series may have further members that aren't given here. A pair of members is compared in the methods that have both. The methods disagree on it if two put it in opposite orders, each by more than any stated margin, and it's otherwise too close to tell if one is within that margin. Signs are counted likewise. A percentage is null where the mean size is within the margin. Agreement between methods doesn't show that they're right.", "quantities": [{"quantity": "log₁₀ of the precursor's uptake on the first surface over that on the second, at 250 °C", "methods_and_checks": ["Plane-wave PAW DFT, on periodic slabs. Learned potentials quenched any glass and proposed the poses and paths, and r²SCAN+rVV10 refined the lowest, so it gives the structures, bond lengths and charges. The other functionals' energies are single points on those structures, with hybrids only where the slab has a gap. A lower pose or path may exist, and only a few sorts of first reaction were searched. Rates are by transition-state theory, with the precursor at 10 Pa, and some vibrations only estimated. They can't exceed the collisions, so methods that reach that limit agree whatever their barriers. The precursor's uptake is how often an empty site gains it for at least a second. Where the bound molecule stays that long, every collision is assumed to count, less any that a calculated saddle before that state turns back. Otherwise it's the collisions times the chance of its likeliest reaction that leaves its central atom there. It has a range where a product can fall back or carry that atom off, or where the whole molecule, if it ignored its neighbours, would fill most sites but leaves within a second, as the further step that uses that state up takes a second or no time. Where r²SCAN+rVV10 has a by-product leave within that second, its calculated exit is the further step, and gives no range. A method that gives a member such a range has no value for it, so the tallies leave it out, and can overstate the agreement. An H that splits off on a metal is assumed not to return. rev-vdW-DF2 and optB88-vdW are close kin, so their agreement shows little. A star marks what is bound to the surface, and ·H a molecule or ligand that has taken up a hydrogen. This method's transition states missed our check against measurements: r²SCAN+rVV10 put 18 of 19, mostly of small molecules on silicon and metals, lower against the gas than experiments do, and was off by 0.38 eV on average (76% of their mean size, or 3.7 decades in a rate at 250 °C), and rev-vdW-DF2 by 0.30 eV (59%). A second check judged r²SCAN+rVV10's mean errors by pass marks that we fixed beforehand. Its measurements are mostly of small molecules, and its desorptions mostly of weakly bound ones, near 200 K. The 55 free-energy barriers to desorption from metals were 22% off, mostly too high, which passes, but is no better than guessing one value for all (rev-vdW-DF2 was 30% off, mostly too low, and misses). Without Au and Ag r²SCAN+rVV10's error is 32%, which would miss. The 31 on bare oxides and graphite were 18% off, which passes (rev-vdW-DF2 was 29% off, and misses). The 20 prefactors of desorption were 1.5 decades off, mostly too high, which only just passes, but is no better than guessing one value for all. The 16 free-energy barriers to a first reaction on metals were 26% off, mostly too low, which misses (rev-vdW-DF2 was 26% off, mostly too low, and misses). The 14 free-energy barriers to a layer's decomposition on metals were 51% off, mostly too high, which misses, and is no better than guessing one value for all (rev-vdW-DF2 was 50% off, and misses). The worst was four times too high, in a perfect layer that left its fragments no free site, and 3 more layers gave no value. The 10 chances that a precursor reacts at a collision were 4.2 decades off, too high in 8, which misses, and is no better than guessing one value for all (rev-vdW-DF2 was 4.0 decades off, too high in 8, and misses). About half of those references are our estimates from the dose that saturates a face, whereas the calculation is for its best site. The 12 chances that H₂ or CH₄ reacts at a collision with a metal were 1.6 decades off, too high in 12, which passes (rev-vdW-DF2 was 1.0 decades off, too high in 10, and passes). The 43 full layers' densities were 27% off, which misses. On metals the outcome was right for 42 of 43 molecules that react on heating, and 18 of 27 that leave whole, which misses. Another 5 of its slowest cases hadn't ended. No rate was checked for a precursor of Mo, Ru or Hf, on a native oxide, or for any precursor on a layer. Such calculations failed our test of whether they predict a measured selectivity. A kinetic rule, which we fixed beforehand, turned their energies into a call of growth on one surface, on the other, or with no selectivity. It was right for 22 of 50 published cases (44%), where always saying “no selectivity” is right for 25. Of the 25 selective cases it got 6 and had 3 backwards, and it called 9 of the other 25 selective. Where all the functionals agreed it was right for 19 of 38. On 24 further cases it got 11, as does that same guess. This tests the slabs, the energies and that rule together, and says nothing of any one energy's accuracy. The simpler comparisons of rates that are given here weren't tested themselves, and neither they nor the methods' agreement should be read as a forecast of whether or where a film grows. Each surface is one small, ideal patch, which is taken to stay as it is. A rate is that of the most reactive site that was found, however scarce, so a face with few such sites can seem as reactive as one with many. Steps, grain boundaries, dirt, later reactions, the precursor's decomposition in the gas and the growth of nuclei are left out, so a ratio of first steps' rates isn't a film's selectivity."], "members": [{"member": "HfCl₄ [hafnium tetrachloride]", "note": "By r²SCAN+rVV10, on Mo₂N(001) the precursor binds by 4.1 eV and stays, and is assumed to be taken up at every collision, which is an upper limit, as any barrier on its way in is left out. On SiO₂ the precursor is taken up by reacting (O–H* + HfCl₄ → O–HfCl₃* + HCl), at about 10^4 s⁻¹. Its calculated uptake is within tenfold on the two by all 3 methods. It's over 1 s⁻¹ on both by all 3 methods.", "r²SCAN+rVV10": 0.0, "rev-vdW-DF2": 0.4, "optB88-vdW": 0.0}, {"member": "MoCl₅ [molybdenum pentachloride]", "note": "By r²SCAN+rVV10, on Mo₂N(001) the precursor binds by 7.2 eV and stays, and is assumed to be taken up at every collision, which is an upper limit, as any barrier on its way in is left out. On SiO₂ the precursor is taken up by reacting (O–H* + MoCl₅ → O–MoCl₄* + HCl), at about 10^3 s⁻¹. Its calculated uptake is at least tenfold faster on Mo₂N(001) by r²SCAN+rVV10 and rev-vdW-DF2, but within tenfold on the two by optB88-vdW. It's over 1 s⁻¹ on both by all 3 methods. Its reaction on SiO₂ has these doubts. Another proposed path, which might be lower, came to nothing in DFT.", "r²SCAN+rVV10": 1.0, "rev-vdW-DF2": 2.0, "optB88-vdW": 0.0}, {"member": "Ru(tmm)(CO)₃ [tricarbonyl(trimethylenemethane)ruthenium]", "note": "By r²SCAN+rVV10, on Mo₂N(001) the precursor binds by 4.1 eV and stays, and is assumed to be taken up at every collision, which is an upper limit, as any barrier on its way in is left out. On Mo₂N(001) its bound state already has a bond far longer than in the gas, and so is partly reacted. On SiO₂ the precursor is taken up by reacting (O–H* + Ru(tmm)(CO)₃ → O–Ru(CO)₃(tmm·H)*), at about 10^-4 s⁻¹. Its calculated uptake is at least tenfold faster on Mo₂N(001) by all 3 methods. Its binding on Mo₂N(001) has these doubts. The bound molecule has a bond far longer than in the gas (Ru–C, by 43%), so it's only loosely called whole. Its binding, and the barriers that count from it, are those of a molecule that has already opened or partly come apart. Its reaction on SiO₂ has these doubts. Its reaction energy is that of a lower form of the product, to which no way was calculated.", "r²SCAN+rVV10": 8.0}], "agreement": {"margin": 1.0, "all methods": {"on_each_member's_sign": {"agree": 0, "disagree": 0, "too_close_to_tell": 2}, "on_each_pair's_order": {"agree": 0, "disagree": 0, "too_close_to_tell": 1}}, "rev-vdW-DF2 against r²SCAN+rVV10": {"on_each_member's_sign": {"agree": 0, "disagree": 0, "too_close_to_tell": 2}, "on_each_pair's_order": {"agree": 0, "disagree": 0, "too_close_to_tell": 1}, "mean_difference": 0.7, "mean_absolute_difference_as_percent_of_the_mean_size": null, "mean_absolute_difference_in_changes_between_members_as_percent_of_their_mean_size": null}, "optB88-vdW against r²SCAN+rVV10": {"on_each_member's_sign": {"agree": 0, "disagree": 0, "too_close_to_tell": 2}, "on_each_pair's_order": {"agree": 0, "disagree": 0, "too_close_to_tell": 1}, "mean_difference": -0.5, "mean_absolute_difference_as_percent_of_the_mean_size": null, "mean_absolute_difference_in_changes_between_members_as_percent_of_their_mean_size": null}}}, {"quantity": "the precursor's binding energy on the first clean surface less that on the second, in eV, which is negative where the first binds it more strongly", "methods_and_checks": ["Plane-wave PAW DFT, on periodic slabs. Learned potentials quenched any glass and proposed the poses and paths, and r²SCAN+rVV10 refined the lowest, so it gives the structures, bond lengths and charges. The other functionals' energies are single points on those structures, with hybrids only where the slab has a gap. A lower pose or path may exist, and only a few sorts of first reaction were searched. This method's transition states missed our check against measurements: r²SCAN+rVV10 put 18 of 19, mostly of small molecules on silicon and metals, lower against the gas than experiments do, and was off by 0.38 eV on average (76% of their mean size, or 3.7 decades in a rate at 250 °C), and rev-vdW-DF2 by 0.30 eV (59%). A second check judged r²SCAN+rVV10's mean errors by pass marks that we fixed beforehand. Its measurements are mostly of small molecules, and its desorptions mostly of weakly bound ones, near 200 K. The 55 free-energy barriers to desorption from metals were 22% off, mostly too high, which passes, but is no better than guessing one value for all (rev-vdW-DF2 was 30% off, mostly too low, and misses). Without Au and Ag r²SCAN+rVV10's error is 32%, which would miss. The 31 on bare oxides and graphite were 18% off, which passes (rev-vdW-DF2 was 29% off, and misses). The 20 prefactors of desorption were 1.5 decades off, mostly too high, which only just passes, but is no better than guessing one value for all. The 16 free-energy barriers to a first reaction on metals were 26% off, mostly too low, which misses (rev-vdW-DF2 was 26% off, mostly too low, and misses). The 14 free-energy barriers to a layer's decomposition on metals were 51% off, mostly too high, which misses, and is no better than guessing one value for all (rev-vdW-DF2 was 50% off, and misses). The worst was four times too high, in a perfect layer that left its fragments no free site, and 3 more layers gave no value. The 10 chances that a precursor reacts at a collision were 4.2 decades off, too high in 8, which misses, and is no better than guessing one value for all (rev-vdW-DF2 was 4.0 decades off, too high in 8, and misses). About half of those references are our estimates from the dose that saturates a face, whereas the calculation is for its best site. The 12 chances that H₂ or CH₄ reacts at a collision with a metal were 1.6 decades off, too high in 12, which passes (rev-vdW-DF2 was 1.0 decades off, too high in 10, and passes). The 43 full layers' densities were 27% off, which misses. On metals the outcome was right for 42 of 43 molecules that react on heating, and 18 of 27 that leave whole, which misses. Another 5 of its slowest cases hadn't ended. No rate was checked for a precursor of Mo, Ru or Hf, on a native oxide, or for any precursor on a layer. These are calculated steps on ideal slabs, and no forecast of whether or where a film grows, even where the methods agree. A rule that we built on such steps called 22 of 50 published cases of selective deposition rightly (44%), where always saying “no selectivity” gets 25."], "members": [{"member": "HfCl₄ [hafnium tetrachloride]", "r²SCAN+rVV10": -2.75, "rev-vdW-DF2": -2.5, "optB88-vdW": -2.25}, {"member": "MoCl₅ [molybdenum pentachloride]", "r²SCAN+rVV10": -6.16, "rev-vdW-DF2": -5.51, "optB88-vdW": -5.24}, {"member": "Ru(tmm)(CO)₃ [tricarbonyl(trimethylenemethane)ruthenium]", "note": "Its binding on Mo₂N(001) has these doubts. The bound molecule has a bond far longer than in the gas (Ru–C, by 43%), so it's only loosely called whole. Its binding, and the barriers that count from it, are those of a molecule that has already opened or partly come apart.", "r²SCAN+rVV10": -3.21, "rev-vdW-DF2": -2.75, "optB88-vdW": -2.31}], "agreement": {"margin": 0.05, "all methods": {"on_each_member's_sign": {"agree": 3, "disagree": 0}, "on_each_pair's_order": {"agree": 3, "disagree": 0}}, "rev-vdW-DF2 against r²SCAN+rVV10": {"on_each_member's_sign": {"agree": 3, "disagree": 0}, "on_each_pair's_order": {"agree": 3, "disagree": 0}, "mean_difference": 0.453, "mean_absolute_difference_as_percent_of_the_mean_size": 11.2, "mean_absolute_difference_in_changes_between_members_as_percent_of_their_mean_size": 11.7}, "optB88-vdW against r²SCAN+rVV10": {"on_each_member's_sign": {"agree": 3, "disagree": 0}, "on_each_pair's_order": {"agree": 3, "disagree": 0}, "mean_difference": 0.773, "mean_absolute_difference_as_percent_of_the_mean_size": 19.1, "mean_absolute_difference_in_changes_between_members_as_percent_of_their_mean_size": 12.3}}}]}